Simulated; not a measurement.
{"formula": "Rb2MnPu2Se6", "space_group": "C2/m", "property": "orbital make-up of the electronic states", "method": {"name": "r²SCAN+rVV10, with Löwdin's projections of the states", "program": "our DFT code", "known_error": "In our tests on 61 crystals, our DFT code and VASP agreed within 0.05 eV on a centre and 1 point on a share nine times in ten, but another choice of orbitals often changes a share by 10 to 60% of itself, and typically moves a centre by 0.1 eV, or by 0.3 for an early metal's d and 0.7 for a metal's p."}, "notes": ["Our DFT code projects the states on free atoms' orbitals, made orthogonal by Löwdin's method, and our own script averages over energy, so counts and shares are approximate.", "A shell's centre is the mean energy of the middle 80% of its filled states, over all its element's atoms, and its marks are the means around their 10% and 90% points. Its count includes its share of the bonds, so a formally empty shell has one too.", "Energies are from the valence-band top, and states are counted down to −12 eV, or −17 for Rb 4p, Pu 6d and Se 4p. A shell may have gaps between its marks, so its centre is a mean and needn't be a level. Weight in a distant band can pull a mark far out, and the centre too.", "In reality the 5f states of Pu are much changed by spin–orbit coupling and by correlation, which are left out, so their figures are only a rough guide.", "The shares of the highest filled and the lowest empty state are means over any states that are degenerate with them. Those within 0.3 eV can differ, since a flatter band nearby can outweigh that state.", "The rest of the states lies in shells that aren't named, such as most elements' outer s, or in no orbital, as between the atoms. Most metals' empty p shells aren't projected on, so their neighbours' counts and shares take in part of that weight.", "The d shell of Pu is wide enough to take in part of the neighbours' states, so its weight in the filled states can be too high.", "These states are calculated without spin–orbit coupling, which would split Rb 4p and Se 4p.", "The remaining notes are on the crystal's structure and ground state.", "A partly filled 5f shell has several states in r²SCAN, and a calculation can end in one that is up to 0.1 eV per atom above the lowest, with another gap and another ranking of the magnetic orders.", "r²SCAN puts the filled 5f levels of plutonium too high and the empty ones too low, so the real gap may be much wider than r²SCAN's.", "r²SCAN+rVV10 can choose the wrong magnetic order, or give one to a crystal that really has none."], "caution": "The crystal's structure or ground state is in some doubt; see the notes after the results.", "structure": {"cell": {"a": 7.064, "b": 12.158, "c": 8.38, "beta": 106.37}, "sites": [["Rb", "4g", 0, 0.1677, 0], ["Mn", "2c", 0, 0, 0.5], ["Pu", "4h", 0, 0.333, 0.5], ["Se", "4i", 0.2564, 0, 0.3131], ["Se", "8j", 0.2261, 0.1609, 0.69]], "relaxed_in": "r²SCAN+rVV10", "starting_structure": "a calculated one from the Alexandria database"}, "values": {"filled_shells": {"Rb 4p": {"electrons_per_atom": 6.0, "centre_eV": -11.07, "lower_mark_eV": -11.5, "upper_mark_eV": -10.9}, "Mn 3d": {"electrons_per_atom": 5.3, "centre_eV": -3.01, "lower_mark_eV": -3.7, "upper_mark_eV": -1.2}, "Pu 6d": {"electrons_per_atom": 2.3, "centre_eV": null, "lower_mark_eV": null, "upper_mark_eV": -1.5}, "Pu 5f": {"electrons_per_atom": 5.1, "centre_eV": -1.43, "lower_mark_eV": -2.2, "upper_mark_eV": -0.5}, "Se 4p": {"electrons_per_atom": 4.6, "centre_eV": -2.14, "lower_mark_eV": -3.5, "upper_mark_eV": -0.9}}, "shares_within_0.3_eV_of_the_valence_band_top_percent": {"Se 4p": 47, "Pu 5f": 31, "Mn 3d": 15, "Pu 6d": 5, "the rest": 3}, "shares_within_0.3_eV_of_the_conduction_band_bottom_percent": {"Pu 5f": 79, "Se 4p": 15, "Pu 6d": 2, "Mn 3d": 2, "the rest": 2}, "shares_of_the_highest_filled_state_percent": {"Se 4p": 50, "Pu 5f": 28, "Mn 3d": 15, "Pu 6d": 4, "the rest": 2}, "shares_of_the_lowest_empty_state_percent": {"Pu 5f": 89, "Se 4p": 5, "Pu 6d": 3, "Mn 3d": 1, "the rest": 1}, "other_spins_edge_below_the_valence_band_top_eV": 0.78, "other_spins_edge_above_the_conduction_band_bottom_eV": 1.53, "top_and_bottom_have_opposite_spins": false}, "ground_state": {"method": "r²SCAN+rVV10", "program": "our DFT code", "energy_above_hull_meV_per_atom": 65, "magnetic_order": "ferromagnetic", "kind_of_order_is_decided_in_this_method": false}, "notes_on_the_results": {"notes": ["Part of Pu 6d lies far down, among the s bands, which pull its lower mark down to −12.4 eV, and can pull its centre too, which comes out at −4.34 eV, so neither is given as a value.", "The highest energy at which Rb 4p holds most of the states is −10.75 eV, and the next band begins 6.35 eV above that.", "The remaining notes are on the crystal's structure and ground state.", "The ground state's moments on plutonium are the spins alone, without the orbital moments that spin–orbit coupling brings. The real moments on plutonium, and their order, may be quite different, or they may vanish.", "The magnetic order is undecided, since the lowest states are too close to rank with confidence.", "A distortion to a lower symmetry shifts atoms by up to 0.02 Å, which is averaged out in the structure that is given."]}, "run_times": {"this_property": ["Our DFT code, r²SCAN+rVV10 single point with density of states (44 atoms, 32 k-points, 768-point k-mesh for the density of states, spin-polarised): 47 min on 16 vCPUs (Intel Xeon)."]}}